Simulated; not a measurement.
{"formula": "Mg2TeSe", "space_group": "P3m1", "property": "point defect", "of": {"defect": "F on Te's site"}, "method": {"name": "HSE06 supercell at one k-point, with the atoms held where r²SCAN+rVV10 left them after a search in PBEsol, and corrected for its size", "program": "VASP 6.6.1, with our DFT code for the band gap and the permittivities, and pydefect 0.10.1 for the correction"}, "notes": ["Charges from +1 to −1 were calculated, in a supercell of 48 atoms whose images lie 11.3 Å apart. There, at one mean-value k-point, away from Γ, VASP relaxed eleven defect structures with PBEsol, and then, with r²SCAN+rVV10, the best at each charge that the defect held. A relaxation stops, often at its first step in the second functional, once it is predicted to gain under 4 meV more in the first or 8 meV in the second, and that gain is counted. One that runs out of steps may have up to 50 meV left. The size correction (after Kumagai and Oba) uses a static permittivity of 7.0 to 7.5 by axis.", "Only the nearest neighbours are listed, so longer bonds may be left out.", "The remaining notes are on the crystal's structure and ground state.", "The gap in r²SCAN+rVV10 is typically 20 to 30% too narrow, by our tests.", "With spin–orbit coupling a gap in r²SCAN+rVV10 is usually too narrow, so it needn't be nearer the real one than the gap without."], "caution": "Some of these results are doubtful; see the notes after them.", "structure": {"cell": {"a": 4.38, "c": 7.116}, "sites": [["Mg", "1a", 0, 0, 0], ["Mg", "1b", "1/3", "2/3", 0.4598], ["Te", "1a", 0, 0, 0.6073], ["Se", "1b", "1/3", "2/3", 0.0989]], "relaxed_in": "r²SCAN+rVV10", "starting_structure": "a calculated one from the Alexandria database"}, "values": {"host_band_gap_eV": 2.67, "stable_charges": null, "transition_levels": [{"charges": "+1/-1", "above_valence_band_eV": null, "below_conduction_band_eV": null}]}, "ground_state": {"method": "r²SCAN+rVV10", "program": "our DFT code", "energy_above_hull_meV_per_atom": 35, "magnetic_order": "none"}, "notes_on_the_results": {"notes": ["VASP then ran HSE06 on two of the defect's structures and on the perfect cell, with the atoms held. Those are the states that were stable in r²SCAN or might become so, and the hybrid hasn't tested any other charge. The valence-band top is the perfect cell's highest level, moved by r²SCAN's step from its k-point to the true top, and the gap of 2.7 eV is HSE06's by our DFT code. These values leave out spin–orbit coupling, which narrows the ground state's gap by 0.26 eV.", "As the Fermi level rises through the gap, the defect's charge seems to go from +1 to −1. (+1/−1) isn't settled: at a charge of 0, the search for a trapped electron found only one that has at most a quarter of its orbital on any one atom, and whose depth this method can't give. Whatever that state's energy, the charges +1 and −1 cross 2.39 eV above the valence-band top and 0.27 eV below the conduction-band bottom, so the donor level is at least that deep. The charge of −1 may not be stable at all, since the state at a charge of 0 may lie lower.", "Counting from the valence-band top, the study from r²SCAN+rVV10's energies, in the same gap, has (+1/−1) unsettled at 2.37 eV.", "At a charge of +1, it has 3 Mg at 2.11 Å, where Te had 4 Mg at 2.74 to 2.79 Å (of which 1 Mg is now 4.85 Å away), and lies 0.9 Å off the site, and one Mg atom has moved 1.1 Å away from the defect's site. At a charge of −1, it has 2 Mg at 1.88 to 1.95 Å, where Te had 4 Mg at 2.74 to 2.79 Å (of which 2 Mg are now 3.21 to 3.27 Å away), and lies 1.2 Å off the site, and one Mg atom has moved 0.9 Å towards the defect's site.", "HSE06 often makes so wide a gap too narrow, by a few tenths of an eV or, in the widest, by over 2 eV, so levels may lie further from one edge or both than is given, and one just inside the true gap may be missed.", "The remaining notes are on the crystal's structure and ground state.", "Another structure of this formula, one from Alexandria in space group I-42d, lies 12 meV per atom below the crystal."], "on_the_method": {"known_error": "Twenty donors' levels were 0.13 eV from measured ones on average, but the eight deeper than 0.1 eV were 0.3 off and the worst 1.2."}}, "run_times": {"this_property": ["Our DFT code, r²SCAN single point, 2 runs (4 atoms): 6 s (108 k-points) and 11 s (450 k-points) on 4 vCPUs (AMD EPYC).", "Our DFT code, r²SCAN single point with band energies, 2 runs (4 atoms, 108 k-points): 6 s (bands at 7 k-points) and 11 s (bands at 68 k-points) on 4 vCPUs (AMD EPYC).", "Our DFT code, HSE06 single point (4 atoms, 108 k-points): 12 s on 16 vCPUs (AMD EPYC).", "Our DFT code, r²SCAN single point with band energies (4 atoms, 196 k-points, bands at 4 k-points): 8 s on 4 vCPUs (Intel Xeon).", "Our DFT code, r²SCAN DFPT Γ-point phonons, permittivity and Born charges with their ground state (4 atoms, 144 k-points, further k-points of its own for the field's response): 42 s on 4 vCPUs (AMD EPYC).", "pydefect, finite-size charge corrections, 15 runs: 2 to 3 s each on 4 vCPUs, summing to 33 s.", "Its runs, timed or not, include those on the perfect crystal, and the semilocal search for the defect's structures."]}}